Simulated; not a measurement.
{"formula": "BaMgRu2Ge2", "space_group": "P4mm", "property": "band gap", "method": {"name": "HSE06, without phonons or spin–orbit coupling", "program": "dft", "known_error": "In our tests HSE06 closed several narrow gaps, of up to 0.3 eV, and an optical one of 0.75 eV. A zero can also be false where the real crystal has a lower symmetry."}, "values": {"band_gap_eV": 0.0}, "structure": {"cell": {"a": 4.349, "c": 6.988}, "sites": [["Ba", "1a", 0, 0, 0], ["Mg", "1b", 0.5, 0.5, 0.379], ["Ru", "2c", 0.5, 0, 0.6268], ["Ge", "1a", 0, 0, 0.4778], ["Ge", "1b", 0.5, 0.5, 0.8053]], "relaxed_in": "r²SCAN", "starting_structure": "a calculated one from the Open Quantum Materials Database"}, "ground_state": {"method": "r²SCAN", "program": "dft", "energy_above_hull_meV_per_atom": 69, "band_gap_eV": 0.0, "magnetic_order": "none"}, "run_times": {"this_property": ["HSE06 single point with band energies (6 atoms, 108 k-points, bands at 7 k-points): 24 s on 16 vCPUs (AMD EPYC)."]}}